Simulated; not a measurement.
{"formula": "Cu2MgSnTe4", "space_group": "I-4", "property": "point defect", "of": {"defect": "Mg on Cu's site", "site": ["Cu", "2c", 0, 0.5, 0.25]}, "method": {"name": "HSE06 supercell at one k-point, with the atoms held where r²SCAN+rVV10 left them after a search in PBEsol, and corrected for its size", "program": "VASP 6.6.1, with our DFT code for the band gap and the permittivities, and pydefect 0.10.1 for the correction"}, "notes": ["Charges from +1 to −1 were calculated, in a supercell of 48 atoms whose images lie 11.6 Å apart. There, at one mean-value k-point, away from Γ, VASP relaxed eleven defect structures with PBEsol, and then, with r²SCAN+rVV10, the best at each charge that the defect held. A relaxation stops, often at its first step in the second functional, once it is predicted to gain under 4 meV more in the first or 8 meV in the second, and that gain is counted. One that runs out of steps may have up to 50 meV left. The size correction (after Kumagai and Oba) uses a static permittivity of 11.8 to 12.0 by axis, from our DFT code's perturbation theory with r²SCAN. That functional gives this crystal a direct gap of only 0.30 eV, so the permittivity is a rough one, from a coarse k-mesh that avoids the points of high symmetry. Of two sites it is on the one that is lowest at a charge of +1, by 0.06 eV in PBEsol. Its other charges were started only there, and on another site its levels may differ.", "Only the nearest neighbours are listed, so longer bonds may be left out.", "A shallow level's depth isn't the hybrid's own, since the model takes its mass and permittivity from the study in r²SCAN.", "The remaining notes are on the crystal's structure and ground state.", "The ground state's two gaps alone don't show whether spin–orbit coupling has inverted the bands.", "r²SCAN+rVV10 puts Cu's and Ag's filled d levels too high, so such a compound's gap is typically 0.6 to 1.1 eV too narrow, and can close.", "With spin–orbit coupling a gap in r²SCAN+rVV10 is usually too narrow, unless the bands are inverted, so it needn't be nearer the real one than the gap without."], "caution": "Some of these results are doubtful; see the notes after them.", "structure": {"cell": {"a": 6.178, "c": 12.358}, "sites": [["Cu", "2a", 0, 0, 0], ["Cu", "2c", 0, 0.5, 0.25], ["Mg", "2b", 0, 0, 0.5], ["Sn", "2d", 0, 0.5, 0.75], ["Te", "8g", 0.2196, 0.2509, 0.1233]], "relaxed_in": "r²SCAN+rVV10", "starting_structure": "a calculated one from the Open Quantum Materials Database"}, "values": {"host_band_gap_eV": 0.71, "stable_charges": [1, 0], "transition_levels": [{"charges": "+1/0", "above_valence_band_eV": 0.69, "below_conduction_band_eV": 0.02, "kind": "shallow donor"}]}, "ground_state": {"method": "r²SCAN+rVV10", "program": "our DFT code", "energy_above_hull_meV_per_atom": 30, "magnetic_order": "none"}, "notes_on_the_results": {"notes": ["VASP then ran HSE06 on two of the defect's structures and on the perfect cell, with the atoms held. Those are the states that were stable in r²SCAN or might become so, and the hybrid hasn't tested any other charge. The valence-band top is the perfect cell's highest level, moved by r²SCAN's step from its k-point to the true top, and the gap of 0.7 eV is HSE06's by our DFT code. These values leave out spin–orbit coupling, which narrows the ground state's gap by 0.15 eV.", "As the Fermi level rises through the gap, the defect's charge goes from +1 to 0. (+1/0) is shallow: no deeper state of its electron was found, and a hydrogen-like model with a calculated band mass of 0.23 free-electron masses binds it by roughly 0.022 eV. No negative state was found to be stable in the gap.", "Counting from the valence-band top, the study from r²SCAN+rVV10's energies, in the same gap, has (+1/0) shallow, about 0.022 eV from the conduction-band bottom by a hydrogen-like model.", "At a charge of +1, it has 4 Te at 2.76 Å, where Cu had 4 Te at 2.58 Å.", "In HSE06 some of the charge is in a band at a charge of 0, so that state is left out.", "At a charge of −1 the extra electrons spread widely from each of the search's usual starting structures that settled in PBEsol, whose conduction band lies too low. So four distorted starting structures were relaxed again at a k-point where that band lies 0.20 eV higher. None gave a settled structure with those electrons localised in the gap. A DX centre isn't ruled out.", "These further numbers aren't settled. A state at a charge of 0 isn't counted, since some of the charge is in a band. If it is counted, then by HSE06's own states, at +1 and 0, (+1/0) lies 0.34 eV inside the conduction band. The energy of so spread an electron depends on the cell. At its one k-point, the perfect crystal's lowest empty level lies 0.50 eV above the conduction-band bottom, and the electron gains up to 0.09 eV by exchange with itself."], "on_the_method": {"known_error": "This sort of defect wasn't checked systematically, but donors' levels deeper than 0.1 eV were 0.3 eV from measured ones on average, and anion vacancies' 0.5 eV."}}, "run_times": {"this_property": ["Our DFT code, r²SCAN single point, 2 runs (8 atoms): 8 s (36 k-points) and 13 s (144 k-points) on 4 vCPUs (AMD EPYC).", "Our DFT code, r²SCAN single point with band energies, 3 runs (8 atoms, 5×5×5 k-mesh): from 11 s (bands at 3 k-points) to 29 s (bands at 80 k-points) on 4 vCPUs (AMD EPYC), summing to 53 s.", "Our DFT code, HSE06 single point with band energies, 2 runs (8 atoms, 75 k-points): 70 s (bands at 3 k-points) and 91 s (bands at 2 k-points) on 16 vCPUs.", "Our DFT code, HSE06 single point (8 atoms, 75 k-points): 54 s on 16 vCPUs (Intel Xeon).", "Our DFT code, r²SCAN single point with band energies (8 atoms, 75 k-points, bands at 4 k-points): 14 s on 4 vCPUs (Intel Xeon).", "Our DFT code, r²SCAN DFPT permittivity and Born charges with their ground state (8 atoms, 32 k-points): 14 min on 4 vCPUs (Intel Xeon).", "Our DFT code, r²SCAN DFPT Γ-point phonons with their ground state (8 atoms, 32 k-points): 14 min on 16 vCPUs (Intel Xeon).", "pydefect, finite-size charge corrections, 11 runs: 2 s each on 4 vCPUs, summing to 22 s.", "Its runs, timed or not, include those on the perfect crystal, and the semilocal search for the defect's structures."]}}